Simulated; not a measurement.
{"formula": "C4H10BaN8O6", "space_group": "P-1", "property": "Bader charges", "method": {"name": "r²SCAN+rVV10, with Bader's analysis of the density", "program": "our DFT code", "known_error": "In our tests on over 100 crystals, our DFT code's and VASP's mean charges of an element differed by 0.01 e in the median, and by about 0.3 e at most, in perchlorates, where our DFT code's match a calculation with all the electrons."}, "notes": ["Sites are numbered by element in the order of the structure's list, and are given only where an element's atoms differ by 0.05 e or more.", "A Bader charge is not an oxidation state: in a salt it's usually smaller, and in an alloy it also counts how the atoms share the space.", "Our own script averages the atoms' charges, and gives any maximum of the density on a bond between two like atoms of a non-metal or metalloid to those atoms.", "The remaining notes are on the crystal's structure and ground state.", "The gap in r²SCAN+rVV10 is typically 20 to 30% too narrow, by our tests."], "caution": "The crystal's structure or ground state is in some doubt; see the notes after the results.", "structure": {"cell": {"a": 7.588, "b": 7.676, "c": 12.245, "alpha": 62.3, "beta": 76.57, "gamma": 64.36}, "sites": [["Ba", "2i", 0.1937, 0.2068, 0.4752], ["C", "2i", 0.0321, 0.7005, 0.0495], ["C", "2i", 0.0771, 0.2302, 0.7824], ["C", "2i", 0.4105, 0.3711, 0.9101], ["C", "2i", 0.4599, 0.7032, 0.2532], ["O", "2i", 0.0001, 0.8954, 0.6536], ["O", "2i", 0.1878, 0.5448, 0.5143], ["O", "2i", 0.1831, 0.1363, 0.7167], ["O", "2i", 0.3426, 0.7923, 0.3196], ["O", "2i", 0.4459, 0.1826, 0.276], ["O", "2i", 0.4403, 0.8061, 0.5104], ["N", "2i", 0.0839, 0.5913, 0.2443], ["N", "2i", 0.1485, 0.5531, 0.1387], ["N", "2i", 0.1132, 0.1574, 0.908], ["N", "2i", 0.2776, 0.9464, 0.0725], ["N", "2i", 0.27, 0.9818, 0.9626], ["N", "2i", 0.2969, 0.5133, 0.8184], ["N", "2i", 0.3755, 0.4693, 0.7154], ["N", "2i", 0.435, 0.7709, 0.1287], ["H", "2i", 0.0451, 0.7127, 0.9568], ["H", "2i", 0.1085, 1.0199, 0.3087], ["H", "2i", 0.0849, 0.7796, 0.7209], ["H", "2i", 0.2513, 0.6289, 0.4425], ["H", "2i", 0.2494, 0.5113, 0.5879], ["H", "2i", 0.3739, 0.3016, 0.2041], ["H", "2i", 0.3885, 0.3616, 1.0026], ["H", "2i", 0.4131, 0.6898, 0.5837], ["H", "2i", 0.4246, 0.7922, 0.4377], ["H", "2i", 0.4315, 0.9045, 0.7511]], "relaxed_in": "r²SCAN+rVV10", "starting_structure": "a measured one from the Crystallography Open Database"}, "values": {"mean_charges_e": {"Ba": 1.7, "C": 1.45, "O": -1.28, "N": -0.64, "H": 0.53}, "charges_of_unlike_sites_e": {"C1": 1.03, "C2": 1.84, "C3": 1.04, "C4": 1.87, "N1": -0.8, "N2": -0.83, "N3": -0.88, "N4": -0.03, "N5": -0.03, "N6": -0.8, "N7": -0.84, "N8": -0.9, "H1": 0.16, "H2": 0.63, "H3": 0.62, "H4": 0.63, "H5": 0.62, "H6": 0.61, "H7": 0.16, "H8": 0.62, "H9": 0.63, "H10": 0.63}, "mean_basin_volumes_Å3": {"Ba": 23.7, "C": 6.7, "O": 17.2, "N": 12.6, "H": 2.8}}, "ground_state": {"method": "r²SCAN+rVV10", "program": "our DFT code", "energy_above_hull_meV_per_atom": 249, "magnetic_order": "none"}, "notes_on_the_results": {"notes": ["The remaining notes are on the crystal's structure and ground state.", "The crystal's relaxation moved far from the starting structure."]}, "run_times": {"this_property": ["Our DFT code, r²SCAN+rVV10 single point with Bader charges (58 atoms, 75 k-points): 32 s on 16 vCPUs (AMD EPYC)."]}}